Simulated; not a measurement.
{"series": "A radical breaks one of a surface atom's bonds (the etchant: Cl; the surface: Si(100)-(2×1), with one Cl on each dimer atom; the site: 1; the atom's end groups: Cl₃; the atom's bonds to the solid: 1; the atom that the radical attacks: the reacting one; the earlier steps: 2 × Cl₂; the kind of bond: one to the solid)", "what_changes": "the atom's replaced neighbours", "about": "These values are gathered from the members' own records, and the series may have further members that aren't given here. A pair of members is compared in the methods that have both. The methods disagree on it if two put it in opposite orders, each by more than any stated margin, and it's otherwise too close to tell if one is within that margin. Signs are counted likewise. A percentage is null where the mean size is within the margin. Agreement between methods doesn't show that they're right.", "quantities": [{"quantity": "the barrier from the lowest earlier minimum on the surface to the saddle, in eV", "methods_and_checks": ["Plane-wave PAW DFT on slabs in the DFT code, with no zero-point terms. A learned potential proposed the structures, r²SCAN+rVV10 converged them, and any other method is a single point on those. For five abstractions of H from silanes and germane by H or Br atoms in the gas, whose measured activation energies are 0.03 to 0.22 eV, r²SCAN+rVV10 and HSE06-D3(BJ) gave no barrier, and CCSD(T) on r²SCAN+rVV10's paths was 67% too low, so all missed our mark. The highest step of one atom's removal didn't predict the measured activation energies of eight whole etches of Si and SiO₂, and missed our mark. Three of those, all by halogens or their atoms, had a stage for which no path to a stable product was found, and the other five were off by 0.8 eV on average (about 80%). RPBE has no dispersion term, so can put a state that dispersion binds, as it does a large adsorbed molecule, far too high. The methods' agreement is therefore also counted without it. A value “on a cluster” is a hybrid's on the slab, corrected to the named method on a cluster that is cut from it, and so isn't independent of that hybrid's."], "members": [{"member": "1 Ge, bond to *Si (a back bond)", "note": "Its own record lists a doubt. Earlier steps left its group in a pit, and the value includes the relief of any strain there. Its layer is crowded, and the value includes that strain or its relief.", "r²SCAN+rVV10": 0.49, "HSE06-D3(BJ)": 0.68, "rev-vdW-DF2": 0.4, "RPBE": 0.51, "ωB97M-V on a cluster": 0.75}, {"member": "2 Ge, bond to *Ge (a back bond)", "note": "Its own record lists a doubt. Earlier steps left its group in a pit, and the value includes the relief of any strain there. Its layer is crowded, and the value includes that strain or its relief.", "r²SCAN+rVV10": 0.4, "CCSD(T) on a cluster": 0.58, "HSE06-D3(BJ)": 0.6, "rev-vdW-DF2": 0.31, "RPBE": 0.4, "ωB97M-V on a cluster": 0.62}, {"member": "3 Ge, bond to *Ge (a back bond)", "note": "Its own record lists a doubt. Earlier steps left its group in a pit, and the value includes the relief of any strain there. Its layer is crowded, and the value includes that strain or its relief.", "r²SCAN+rVV10": 0.46, "HSE06-D3(BJ)": 0.66, "rev-vdW-DF2": 0.37, "RPBE": 0.44, "ωB97M-V on a cluster": 0.79}, {"member": "none, bond to *Si (a back bond)", "note": "Its own record lists a doubt. Earlier steps left its group in a pit, and the value includes the relief of any strain there. Its layer is crowded, and the value includes that strain or its relief. Its path was found by leading the etchant in along one line, and a free one may react elsewhere first.", "r²SCAN+rVV10": 0.44, "CCSD(T) on a cluster": 0.62, "HSE06-D3(BJ)": 0.62, "rev-vdW-DF2": 0.34, "RPBE": 0.48, "ωB97M-V on a cluster": 0.63}], "agreement": {"margin": 0.03, "all methods but RPBE and ωB97M-V on a cluster and CCSD(T) on a cluster": {"on_each_member's_sign": {"agree": 4, "disagree": 0}, "on_each_pair's_order": {"agree": 3, "disagree": 0, "too_close_to_tell": 3}}, "all methods": {"on_each_member's_sign": {"agree": 4, "disagree": 0}, "on_each_pair's_order": {"agree": 2, "disagree": 2, "too_close_to_tell": 2}}, "HSE06-D3(BJ) against r²SCAN+rVV10": {"on_each_member's_sign": {"agree": 4, "disagree": 0}, "on_each_pair's_order": {"agree": 3, "disagree": 0, "too_close_to_tell": 3}, "mean_difference": 0.193, "mean_absolute_difference_as_percent_of_the_mean_size": 43.0, "mean_absolute_difference_in_changes_between_members_as_percent_of_their_mean_size": 24.1}, "rev-vdW-DF2 against r²SCAN+rVV10": {"on_each_member's_sign": {"agree": 4, "disagree": 0}, "on_each_pair's_order": {"agree": 3, "disagree": 0, "too_close_to_tell": 3}, "mean_difference": -0.0925, "mean_absolute_difference_as_percent_of_the_mean_size": 20.7, "mean_absolute_difference_in_changes_between_members_as_percent_of_their_mean_size": 10.3}, "RPBE against r²SCAN+rVV10": {"on_each_member's_sign": {"agree": 4, "disagree": 0}, "on_each_pair's_order": {"agree": 3, "disagree": 0, "too_close_to_tell": 3}, "mean_difference": 0.01, "mean_absolute_difference_as_percent_of_the_mean_size": 4.5, "mean_absolute_difference_in_changes_between_members_as_percent_of_their_mean_size": 69.0}, "ωB97M-V on a cluster against r²SCAN+rVV10": {"on_each_member's_sign": {"agree": 4, "disagree": 0}, "on_each_pair's_order": {"agree": 3, "disagree": 0, "too_close_to_tell": 3}, "mean_difference": 0.25, "mean_absolute_difference_as_percent_of_the_mean_size": 55.9, "mean_absolute_difference_in_changes_between_members_as_percent_of_their_mean_size": 158.6}, "CCSD(T) on a cluster against r²SCAN+rVV10": {"on_each_member's_sign": {"agree": 2, "disagree": 0}, "on_each_pair's_order": {"agree": 1, "disagree": 0}, "mean_difference": 0.18, "mean_absolute_difference_as_percent_of_the_mean_size": 42.9, "mean_absolute_difference_in_changes_between_members_as_percent_of_their_mean_size": 0.0}}}, {"quantity": "the largest rise on the whole way from the reactants to the products, any desorption included, in eV", "methods_and_checks": ["Plane-wave PAW DFT on slabs in the DFT code, with no zero-point terms. A learned potential proposed the structures, r²SCAN+rVV10 converged them, and any other method is a single point on those. For five abstractions of H from silanes and germane by H or Br atoms in the gas, whose measured activation energies are 0.03 to 0.22 eV, r²SCAN+rVV10 and HSE06-D3(BJ) gave no barrier, and CCSD(T) on r²SCAN+rVV10's paths was 67% too low, so all missed our mark. The highest step of one atom's removal didn't predict the measured activation energies of eight whole etches of Si and SiO₂, and missed our mark. Three of those, all by halogens or their atoms, had a stage for which no path to a stable product was found, and the other five were off by 0.8 eV on average (about 80%). RPBE has no dispersion term, so can put a state that dispersion binds, as it does a large adsorbed molecule, far too high. The methods' agreement is therefore also counted without it. A value “on a cluster” is a hybrid's on the slab, corrected to the named method on a cluster that is cut from it, and so isn't independent of that hybrid's."], "members": [{"member": "1 Ge, bond to *Si (a back bond)", "note": "Its own record lists a doubt. Earlier steps left its group in a pit, and the value includes the relief of any strain there. Its layer is crowded, and the value includes that strain or its relief.", "r²SCAN+rVV10": 0.49, "HSE06-D3(BJ)": 0.68, "rev-vdW-DF2": 0.4, "RPBE": 0.51, "ωB97M-V on a cluster": 0.75}, {"member": "2 Ge, bond to *Ge (a back bond)", "note": "Its own record lists a doubt. Earlier steps left its group in a pit, and the value includes the relief of any strain there. Its layer is crowded, and the value includes that strain or its relief.", "r²SCAN+rVV10": 0.4, "CCSD(T) on a cluster": 0.58, "HSE06-D3(BJ)": 0.6, "rev-vdW-DF2": 0.31, "RPBE": 0.4, "ωB97M-V on a cluster": 0.62}, {"member": "3 Ge, bond to *Ge (a back bond)", "note": "Its own record lists a doubt. Earlier steps left its group in a pit, and the value includes the relief of any strain there. Its layer is crowded, and the value includes that strain or its relief.", "r²SCAN+rVV10": 0.46, "HSE06-D3(BJ)": 0.66, "rev-vdW-DF2": 0.37, "RPBE": 0.44, "ωB97M-V on a cluster": 0.79}, {"member": "none, bond to *Si (a back bond)", "note": "Its own record lists a doubt. Earlier steps left its group in a pit, and the value includes the relief of any strain there. Its layer is crowded, and the value includes that strain or its relief. Its path was found by leading the etchant in along one line, and a free one may react elsewhere first.", "r²SCAN+rVV10": 0.44, "CCSD(T) on a cluster": 0.62, "HSE06-D3(BJ)": 0.62, "rev-vdW-DF2": 0.34, "RPBE": 0.48, "ωB97M-V on a cluster": 0.63}], "agreement": {"margin": 0.03, "all methods but RPBE and ωB97M-V on a cluster and CCSD(T) on a cluster": {"on_each_member's_sign": {"agree": 4, "disagree": 0}, "on_each_pair's_order": {"agree": 3, "disagree": 0, "too_close_to_tell": 3}}, "all methods": {"on_each_member's_sign": {"agree": 4, "disagree": 0}, "on_each_pair's_order": {"agree": 2, "disagree": 2, "too_close_to_tell": 2}}, "HSE06-D3(BJ) against r²SCAN+rVV10": {"on_each_member's_sign": {"agree": 4, "disagree": 0}, "on_each_pair's_order": {"agree": 3, "disagree": 0, "too_close_to_tell": 3}, "mean_difference": 0.193, "mean_absolute_difference_as_percent_of_the_mean_size": 43.0, "mean_absolute_difference_in_changes_between_members_as_percent_of_their_mean_size": 24.1}, "rev-vdW-DF2 against r²SCAN+rVV10": {"on_each_member's_sign": {"agree": 4, "disagree": 0}, "on_each_pair's_order": {"agree": 3, "disagree": 0, "too_close_to_tell": 3}, "mean_difference": -0.0925, "mean_absolute_difference_as_percent_of_the_mean_size": 20.7, "mean_absolute_difference_in_changes_between_members_as_percent_of_their_mean_size": 10.3}, "RPBE against r²SCAN+rVV10": {"on_each_member's_sign": {"agree": 4, "disagree": 0}, "on_each_pair's_order": {"agree": 3, "disagree": 0, "too_close_to_tell": 3}, "mean_difference": 0.01, "mean_absolute_difference_as_percent_of_the_mean_size": 4.5, "mean_absolute_difference_in_changes_between_members_as_percent_of_their_mean_size": 69.0}, "ωB97M-V on a cluster against r²SCAN+rVV10": {"on_each_member's_sign": {"agree": 4, "disagree": 0}, "on_each_pair's_order": {"agree": 3, "disagree": 0, "too_close_to_tell": 3}, "mean_difference": 0.25, "mean_absolute_difference_as_percent_of_the_mean_size": 55.9, "mean_absolute_difference_in_changes_between_members_as_percent_of_their_mean_size": 158.6}, "CCSD(T) on a cluster against r²SCAN+rVV10": {"on_each_member's_sign": {"agree": 2, "disagree": 0}, "on_each_pair's_order": {"agree": 1, "disagree": 0}, "mean_difference": 0.18, "mean_absolute_difference_as_percent_of_the_mean_size": 42.9, "mean_absolute_difference_in_changes_between_members_as_percent_of_their_mean_size": 0.0}}}, {"quantity": "the saddle's energy from the gas, in eV", "methods_and_checks": ["Plane-wave PAW DFT on slabs in the DFT code, with no zero-point terms. A learned potential proposed the structures, r²SCAN+rVV10 converged them, and any other method is a single point on those. For five abstractions of H from silanes and germane by H or Br atoms in the gas, whose measured activation energies are 0.03 to 0.22 eV, r²SCAN+rVV10 and HSE06-D3(BJ) gave no barrier, and CCSD(T) on r²SCAN+rVV10's paths was 67% too low, so all missed our mark. The highest step of one atom's removal didn't predict the measured activation energies of eight whole etches of Si and SiO₂, and missed our mark. Three of those, all by halogens or their atoms, had a stage for which no path to a stable product was found, and the other five were off by 0.8 eV on average (about 80%). RPBE has no dispersion term, so can put a state that dispersion binds, as it does a large adsorbed molecule, far too high. The methods' agreement is therefore also counted without it. A value “on a cluster” is a hybrid's on the slab, corrected to the named method on a cluster that is cut from it, and so isn't independent of that hybrid's."], "members": [{"member": "1 Ge, bond to *Si (a back bond)", "note": "Its own record lists a doubt. Earlier steps left its group in a pit, and the value includes the relief of any strain there. Its layer is crowded, and the value includes that strain or its relief.", "r²SCAN+rVV10": 0.09, "HSE06-D3(BJ)": 0.35, "rev-vdW-DF2": -0.11, "RPBE": 0.34, "ωB97M-V on a cluster": 0.53}, {"member": "2 Ge, bond to *Ge (a back bond)", "note": "Its own record lists a doubt. Earlier steps left its group in a pit, and the value includes the relief of any strain there. Its layer is crowded, and the value includes that strain or its relief.", "r²SCAN+rVV10": 0.03, "CCSD(T) on a cluster": 0.46, "HSE06-D3(BJ)": 0.3, "rev-vdW-DF2": -0.17, "RPBE": 0.24, "ωB97M-V on a cluster": 0.43}, {"member": "3 Ge, bond to *Ge (a back bond)", "note": "Its own record lists a doubt. Earlier steps left its group in a pit, and the value includes the relief of any strain there. Its layer is crowded, and the value includes that strain or its relief.", "r²SCAN+rVV10": 0.07, "HSE06-D3(BJ)": 0.35, "rev-vdW-DF2": -0.11, "RPBE": 0.28, "ωB97M-V on a cluster": 0.61}, {"member": "none, bond to *Si (a back bond)", "note": "Its own record lists a doubt. Earlier steps left its group in a pit, and the value includes the relief of any strain there. Its layer is crowded, and the value includes that strain or its relief. Its path was found by leading the etchant in along one line, and a free one may react elsewhere first.", "r²SCAN+rVV10": 0.06, "CCSD(T) on a cluster": 0.48, "HSE06-D3(BJ)": 0.32, "rev-vdW-DF2": -0.14, "RPBE": 0.33, "ωB97M-V on a cluster": 0.41}], "agreement": {"margin": 0.03, "all methods but RPBE and ωB97M-V on a cluster and CCSD(T) on a cluster": {"on_each_member's_sign": {"agree": 0, "disagree": 4}, "on_each_pair's_order": {"agree": 2, "disagree": 0, "too_close_to_tell": 4}}, "all methods": {"on_each_member's_sign": {"agree": 0, "disagree": 4}, "on_each_pair's_order": {"agree": 2, "disagree": 2, "too_close_to_tell": 2}}, "HSE06-D3(BJ) against r²SCAN+rVV10": {"on_each_member's_sign": {"agree": 3, "disagree": 0, "too_close_to_tell": 1}, "on_each_pair's_order": {"agree": 2, "disagree": 0, "too_close_to_tell": 4}, "mean_difference": 0.268, "mean_absolute_difference_as_percent_of_the_mean_size": 428.0, "mean_absolute_difference_in_changes_between_members_as_percent_of_their_mean_size": 36.8}, "rev-vdW-DF2 against r²SCAN+rVV10": {"on_each_member's_sign": {"agree": 0, "disagree": 3, "too_close_to_tell": 1}, "on_each_pair's_order": {"agree": 2, "disagree": 0, "too_close_to_tell": 4}, "mean_difference": -0.195, "mean_absolute_difference_as_percent_of_the_mean_size": 312.0, "mean_absolute_difference_in_changes_between_members_as_percent_of_their_mean_size": 31.6}, "RPBE against r²SCAN+rVV10": {"on_each_member's_sign": {"agree": 3, "disagree": 0, "too_close_to_tell": 1}, "on_each_pair's_order": {"agree": 2, "disagree": 0, "too_close_to_tell": 4}, "mean_difference": 0.235, "mean_absolute_difference_as_percent_of_the_mean_size": 376.0, "mean_absolute_difference_in_changes_between_members_as_percent_of_their_mean_size": 115.8}, "ωB97M-V on a cluster against r²SCAN+rVV10": {"on_each_member's_sign": {"agree": 3, "disagree": 0, "too_close_to_tell": 1}, "on_each_pair's_order": {"agree": 2, "disagree": 0, "too_close_to_tell": 4}, "mean_difference": 0.432, "mean_absolute_difference_as_percent_of_the_mean_size": 692.0, "mean_absolute_difference_in_changes_between_members_as_percent_of_their_mean_size": 321.1}, "CCSD(T) on a cluster against r²SCAN+rVV10": {"on_each_member's_sign": {"agree": 1, "disagree": 0, "too_close_to_tell": 1}, "on_each_pair's_order": {"agree": 0, "disagree": 0, "too_close_to_tell": 1}, "mean_difference": 0.425, "mean_absolute_difference_as_percent_of_the_mean_size": 944.4, "mean_absolute_difference_in_changes_between_members_as_percent_of_their_mean_size": null}}}, {"quantity": "the adsorption energy, in eV", "methods_and_checks": ["Plane-wave PAW DFT on slabs in the DFT code, with no zero-point terms. A learned potential proposed the structures, r²SCAN+rVV10 converged them, and any other method is a single point on those. For five abstractions of H from silanes and germane by H or Br atoms in the gas, whose measured activation energies are 0.03 to 0.22 eV, r²SCAN+rVV10 and HSE06-D3(BJ) gave no barrier, and CCSD(T) on r²SCAN+rVV10's paths was 67% too low, so all missed our mark. The highest step of one atom's removal didn't predict the measured activation energies of eight whole etches of Si and SiO₂, and missed our mark. Three of those, all by halogens or their atoms, had a stage for which no path to a stable product was found, and the other five were off by 0.8 eV on average (about 80%). RPBE has no dispersion term, so can put a state that dispersion binds, as it does a large adsorbed molecule, far too high. The methods' agreement is therefore also counted without it. A value “on a cluster” is a hybrid's on the slab, corrected to the named method on a cluster that is cut from it, and so isn't independent of that hybrid's."], "members": [{"member": "1 Ge, bond to *Si (a back bond)", "note": "Its own record lists a doubt. Earlier steps left its group in a pit, and the value includes the relief of any strain there. Its layer is crowded, and the value includes that strain or its relief.", "r²SCAN+rVV10": -0.41, "HSE06-D3(BJ)": -0.33, "rev-vdW-DF2": -0.51, "RPBE": -0.17, "ωB97M-V on a cluster": -0.22}, {"member": "2 Ge, bond to *Ge (a back bond)", "note": "Its own record lists a doubt. Earlier steps left its group in a pit, and the value includes the relief of any strain there. Its layer is crowded, and the value includes that strain or its relief.", "r²SCAN+rVV10": -0.37, "CCSD(T) on a cluster": -0.12, "HSE06-D3(BJ)": -0.29, "rev-vdW-DF2": -0.47, "RPBE": -0.16, "ωB97M-V on a cluster": -0.2}, {"member": "3 Ge, bond to *Ge (a back bond)", "note": "Its own record lists a doubt. Earlier steps left its group in a pit, and the value includes the relief of any strain there. Its layer is crowded, and the value includes that strain or its relief.", "r²SCAN+rVV10": -0.39, "HSE06-D3(BJ)": -0.3, "rev-vdW-DF2": -0.49, "RPBE": -0.16, "ωB97M-V on a cluster": -0.18}, {"member": "none, bond to *Si (a back bond)", "note": "Its own record lists a doubt. Earlier steps left its group in a pit, and the value includes the relief of any strain there. Its layer is crowded, and the value includes that strain or its relief.", "r²SCAN+rVV10": -0.38, "CCSD(T) on a cluster": -0.14, "HSE06-D3(BJ)": -0.3, "rev-vdW-DF2": -0.48, "RPBE": -0.14, "ωB97M-V on a cluster": -0.22}], "agreement": {"margin": 0.03, "all methods but RPBE and ωB97M-V on a cluster and CCSD(T) on a cluster": {"on_each_member's_sign": {"agree": 4, "disagree": 0}, "on_each_pair's_order": {"agree": 1, "disagree": 0, "too_close_to_tell": 5}}, "all methods": {"on_each_member's_sign": {"agree": 4, "disagree": 0}, "on_each_pair's_order": {"agree": 0, "disagree": 0, "too_close_to_tell": 6}}, "HSE06-D3(BJ) against r²SCAN+rVV10": {"on_each_member's_sign": {"agree": 4, "disagree": 0}, "on_each_pair's_order": {"agree": 1, "disagree": 0, "too_close_to_tell": 5}, "mean_difference": 0.0825, "mean_absolute_difference_as_percent_of_the_mean_size": 21.3, "mean_absolute_difference_in_changes_between_members_as_percent_of_their_mean_size": null}, "rev-vdW-DF2 against r²SCAN+rVV10": {"on_each_member's_sign": {"agree": 4, "disagree": 0}, "on_each_pair's_order": {"agree": 1, "disagree": 0, "too_close_to_tell": 5}, "mean_difference": -0.1, "mean_absolute_difference_as_percent_of_the_mean_size": 25.8, "mean_absolute_difference_in_changes_between_members_as_percent_of_their_mean_size": null}, "RPBE against r²SCAN+rVV10": {"on_each_member's_sign": {"agree": 4, "disagree": 0}, "on_each_pair's_order": {"agree": 0, "disagree": 0, "too_close_to_tell": 6}, "mean_difference": 0.23, "mean_absolute_difference_as_percent_of_the_mean_size": 59.4, "mean_absolute_difference_in_changes_between_members_as_percent_of_their_mean_size": null}, "ωB97M-V on a cluster against r²SCAN+rVV10": {"on_each_member's_sign": {"agree": 4, "disagree": 0}, "on_each_pair's_order": {"agree": 0, "disagree": 0, "too_close_to_tell": 6}, "mean_difference": 0.182, "mean_absolute_difference_as_percent_of_the_mean_size": 47.1, "mean_absolute_difference_in_changes_between_members_as_percent_of_their_mean_size": null}, "CCSD(T) on a cluster against r²SCAN+rVV10": {"on_each_member's_sign": {"agree": 2, "disagree": 0}, "on_each_pair's_order": {"agree": 0, "disagree": 0, "too_close_to_tell": 1}, "mean_difference": 0.245, "mean_absolute_difference_as_percent_of_the_mean_size": 65.3, "mean_absolute_difference_in_changes_between_members_as_percent_of_their_mean_size": null}}}, {"quantity": "the reaction energy, in eV", "methods_and_checks": ["Plane-wave PAW DFT on slabs in the DFT code, with no zero-point terms. A learned potential proposed the structures, r²SCAN+rVV10 converged them, and any other method is a single point on those. For five abstractions of H from silanes and germane by H or Br atoms in the gas, whose measured activation energies are 0.03 to 0.22 eV, r²SCAN+rVV10 and HSE06-D3(BJ) gave no barrier, and CCSD(T) on r²SCAN+rVV10's paths was 67% too low, so all missed our mark. The highest step of one atom's removal didn't predict the measured activation energies of eight whole etches of Si and SiO₂, and missed our mark. Three of those, all by halogens or their atoms, had a stage for which no path to a stable product was found, and the other five were off by 0.8 eV on average (about 80%). RPBE has no dispersion term, so can put a state that dispersion binds, as it does a large adsorbed molecule, far too high. The methods' agreement is therefore also counted without it. A value “on a cluster” is a hybrid's on the slab, corrected to the named method on a cluster that is cut from it, and so isn't independent of that hybrid's."], "members": [{"member": "1 Ge, bond to *Si (a back bond)", "note": "Its own record lists a doubt. Earlier steps left its group in a pit, and the value includes the relief of any strain there. Its layer is crowded, and the value includes that strain or its relief.", "r²SCAN+rVV10": -4.45, "HSE06-D3(BJ)": -4.16, "rev-vdW-DF2": -4.24, "RPBE": -5.92, "ωB97M-V on a cluster": -4.19}, {"member": "2 Ge, bond to *Ge (a back bond)", "note": "Its own record lists a doubt. Earlier steps left its group in a pit, and the value includes the relief of any strain there. Its layer is crowded, and the value includes that strain or its relief.", "r²SCAN+rVV10": -4.49, "HSE06-D3(BJ)": -4.19, "rev-vdW-DF2": -4.29, "RPBE": -5.94}, {"member": "3 Ge, bond to *Ge (a back bond)", "note": "Its own record lists a doubt. Earlier steps left its group in a pit, and the value includes the relief of any strain there. Its layer is crowded, and the value includes that strain or its relief.", "r²SCAN+rVV10": -4.4, "HSE06-D3(BJ)": -4.11, "rev-vdW-DF2": -4.19, "RPBE": -5.86, "ωB97M-V on a cluster": -4.23}, {"member": "none, bond to *Si (a back bond)", "note": "Its own record lists a doubt. Earlier steps left its group in a pit, and the value includes the relief of any strain there. Its layer is crowded, and the value includes that strain or its relief.", "r²SCAN+rVV10": -4.49, "HSE06-D3(BJ)": -4.2, "rev-vdW-DF2": -4.28, "RPBE": -5.95}], "agreement": {"margin": 0.03, "all methods but RPBE and ωB97M-V on a cluster": {"on_each_member's_sign": {"agree": 4, "disagree": 0}, "on_each_pair's_order": {"agree": 4, "disagree": 0, "too_close_to_tell": 2}}, "all methods": {"on_each_member's_sign": {"agree": 4, "disagree": 0}, "on_each_pair's_order": {"agree": 2, "disagree": 1, "too_close_to_tell": 3}}, "HSE06-D3(BJ) against r²SCAN+rVV10": {"on_each_member's_sign": {"agree": 4, "disagree": 0}, "on_each_pair's_order": {"agree": 4, "disagree": 0, "too_close_to_tell": 2}, "mean_difference": 0.292, "mean_absolute_difference_as_percent_of_the_mean_size": 6.6, "mean_absolute_difference_in_changes_between_members_as_percent_of_their_mean_size": 9.7}, "rev-vdW-DF2 against r²SCAN+rVV10": {"on_each_member's_sign": {"agree": 4, "disagree": 0}, "on_each_pair's_order": {"agree": 5, "disagree": 0, "too_close_to_tell": 1}, "mean_difference": 0.208, "mean_absolute_difference_as_percent_of_the_mean_size": 4.7, "mean_absolute_difference_in_changes_between_members_as_percent_of_their_mean_size": 9.7}, "RPBE against r²SCAN+rVV10": {"on_each_member's_sign": {"agree": 4, "disagree": 0}, "on_each_pair's_order": {"agree": 3, "disagree": 0, "too_close_to_tell": 3}, "mean_difference": -1.46, "mean_absolute_difference_as_percent_of_the_mean_size": 32.8, "mean_absolute_difference_in_changes_between_members_as_percent_of_their_mean_size": 19.4}, "ωB97M-V on a cluster against r²SCAN+rVV10": {"on_each_member's_sign": {"agree": 2, "disagree": 0}, "on_each_pair's_order": {"agree": 0, "disagree": 1}, "mean_difference": 0.215, "mean_absolute_difference_as_percent_of_the_mean_size": 4.9, "mean_absolute_difference_in_changes_between_members_as_percent_of_their_mean_size": 180.0}}}]}